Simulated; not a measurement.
{"formula": "MgIrCuIn", "space_group": "F-43m", "property": "optical response and colour of a metal", "method": {"name": "r²SCAN", "program": "dft", "known_error": "In our tests on 21 metals, its reflectance near 633 nm missed the measured one by 4 percentage points in the median, but by 19 to 28 in copper, TiN and AuAl₂, and in an earlier test by 38 in VN."}, "notes": ["The spectrum is that of independent particles, without local fields or spin–orbit coupling. The free electrons' damping isn't calculated, but taken as 0.1 eV. The transitions between bands are smeared by 0.1 eV, and their lifetimes, which would smooth peaks and dips, are left out.", "A reflectance is a flat surface's at normal incidence, and the colour is that of its mirror reflection in daylight. They and ε are means over polarisations. The film is free-standing and has that mean ε, and the sunlight is AM1.5G. The sphere is far smaller than the wavelength, and a value for a range is a mean over photon energy. The dip is the lowest clear local minimum from 390 to 750 nm, and its place is only rough.", "r²SCAN puts the filled d bands of Cu too high, so any transitions from them begin too low, in a true metal by some tenths of an eV.", "The lowest plasmon is taken as the first energy at which ε₁ rises through zero with an ε₂ under 2, or under 5 if that zero is sharp. The strongest peak of energy loss can lie far higher. Over 8 eV ε₁ often grazes zero, so the plasmon can be many eV wide, and another zero could have counted. Its energy hasn't been tested against measurement."], "structure": {"cell": {"a": 6.323}, "sites": [["Mg", "4a", 0, 0, 0], ["Ir", "4c", 0.25, 0.25, 0.25], ["Cu", "4d", 0.75, 0.75, 0.75], ["In", "4b", 0.5, 0.5, 0.5]], "relaxed_in": "r²SCAN", "starting_structure": "a calculated one from the Open Quantum Materials Database"}, "values": {"unscreened_plasma_energy_of_free_electrons_eV": 6.87, "lowest_plasmon_eV": 13.73, "interband_onset_eV": null, "reflectance_percent": {"450 nm": 40, "550 nm": 51, "633 nm": 60, "650 nm": 63}, "permittivity_at_633_nm": {"ε1": -6.8, "ε2": 9.6}, "dip_in_reflectance": {"wavelength_nm": 460, "reflectance_percent": 40}, "interband_ε2": {"0.5 eV": 29, "0.75 eV": 57, "1 eV": 29, "1.25 eV": 12, "1.5 eV": 8.8, "2 eV": 9.0, "3 eV": 13, "5 eV": 6.6}, "plasmonic_quality_−ε1/ε2_at_633_nm": 0.71, "colour_CIELAB": {"L*": 77, "a*": 3, "b*": 11, "C*": 12}, "sunlight_absorbed_by_an_opaque_piece_percent": 32, "daylight_through_a_10_nm_film_percent": 41, "absorption_of_a_small_sphere_in_water_um2_per_um3": {"400 to 700 nm": 24, "700 to 1350 nm": 4.2}, "mean_interband_ε2_from_800_to_2500_nm": 29}, "ground_state": {"method": "r²SCAN", "program": "dft", "energy_above_hull_meV_per_atom": 90, "magnetic_order": "none"}, "notes_on_the_results": {"notes": ["The mean ε₁ first rises through zero at 2.67 eV, but with an ε₂ of 9.2 that is too damped to count as a plasmon. The lowest zero that is sharp, or has little loss, is the plasmon at 13.73 eV.", "Up to 8 eV, the mean ε₂ of the transitions between bands has local peaks of 57 at 0.8 eV, 14 at 3.1 eV and 8.1 at 6.2 eV. It is already over 1 at 0.3 eV, the lowest energy that is looked at, so no onset is given. A clear window, in which it stays under 1 just above the plasmon, is looked for only where the plasmon lies under 5 eV.", "Between 0.5 and 5 eV, a small sphere of it in water absorbs with its most prominent peak at 2.52 eV, where its cross-section for each volume is 29 μm² per μm³ and ε is −1.5 + 8.9i. By 5 eV that cross-section has risen further, to 60. The sphere's plasmon needs ε₁ near −3.5 and a small ε₂."]}, "run_times": {"this_property": ["r²SCAN single point with independent-particle optics (4 atoms, 1,024 k-points, 56 bands, k·p interpolation between the k-points): 30 s on 4 vCPUs (AMD EPYC)."]}}